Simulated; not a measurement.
{"material": "amorphous Al₅₃Ge₃₆Sr₁₁ oxide", "family": "silicate glasses and oxynitrides", "design": {"base": "Al", "second": "Sr", "second_percent": 11, "third": "Ge", "third_percent": 36, "fourth": null, "fourth_percent": 0, "nitrogen": 0}, "nominal_atomic_percent": {"Al": 20.19, "Ge": 13.71, "O": 61.9, "Sr": 4.19}, "method": "One cell of this glass, which learned potentials quenched from the melt and DFT then relaxed. One cell's values scatter about the glass's. Springs kept the hot anions from pairing. So fast a quench leaves more disorder than a real glass has, and the composition may really crystallise or unmix. VASP then calculated the cells in r²SCAN+rVV10 at one k-point, without spin. A cell counts as relaxed if no force is over 0.15 eV/Å. A learned potential proposes how the ions follow a strain or a field, and directions in which it slides are pinned. That can leave one cell's modulus a fifth too high. The moduli are Voigt's averages, an upper bound. Neighbours are counted within 1.32 times the cation's usual distance to its three nearest anions, and their means are over the cations. The mean bond length averages each kind of bond's median. The formation energy is from the elements' crystals and molecules, whose runs had their own cutoff and k-meshes, with no correction. The electrons' responses are plain r²SCAN's. The spectrum is of independent electrons on a finer mesh, with the empty bands raised by HSE06's shift. Tauc's line is fitted where α is 30,000 to 200,000 per cm, and no gap is given where it ends well below the cells' lowest transitions. The index is at 633 nm, from ε∞ in a finite field, with that spectrum's dispersion.", "check_against_measurements": {"summary": "Against measurements on dense films and bulk glasses of oxides and oxynitrides, this method's mean error, and its root-mean-square error in a change, were: density 1% low and 5% (45 cases); Young's modulus 18% low and 21% (29 cases); index 1% high and 3% (34 cases); dielectric constant κ 3% low and 37% (76 cases); Tauc gap 13% low and 23% (31 cases, and 1 with no value). Over amorphous materials of all sorts, they were 1% high and 2% for 50 bond lengths, and 1% high and 13% for 53 coordination numbers. No formation energy or thermal conductivity was compared.", "properties": {"density": {"bar": "met", "least_change_taken_as_resolved": "12%"}, "Young's modulus": {"bar": "missed, with an error in a change of 21% (23% among films), against a bar of 11% and 64% for predicting no change", "least_change_taken_as_resolved": "26%"}, "refractive index": {"bar": "missed, with an error in a change of 4.1% among films, against a bar of 3.5% and 19% for predicting no change", "least_change_taken_as_resolved": "7%"}, "dielectric constant κ": {"bar": "missed, with an error in a change of 37% (45% among films), against a bar of 15% and 90% for predicting no change", "least_change_taken_as_resolved": "45%"}, "Tauc gap": {"bar": "missed, with an error in a change of 23%, against a bar of 9% and 39% for predicting no change", "least_change_taken_as_resolved": "26%"}, "mean bond length": {"bar": "missed, with an error in a change of 2.7% among films, against a bar of 2% and 22% for predicting no change", "least_change_taken_as_resolved": "4%"}, "mean coordination number": {"bar": "missed, with an error in a change of 13% (15% among films), against a bar of 10% and 69% for predicting no change", "least_change_taken_as_resolved": "17%"}}}, "atoms_in_the_cell": {"Al": 20, "Ge": 14, "O": 62, "Sr": 4}, "density_g_per_cm3": 4.003, "youngs_modulus_gpa": 111.303, "mean_coordination": 4.974, "mean_bond_length_angstrom": 1.947, "formation_energy_ev_per_atom": -2.638, "bulk_modulus_gpa": 84.979, "shear_modulus_gpa": 43.42, "failures": [], "structure_from_the_learned_potential": {"cubic_cell_side_angstrom": 10.654, "positions_angstrom": {"Al": [[9.163, 9.002, 10.164], [4.525, 1.539, 5.388], [1.233, 9.72, 8.571], [8.345, 2.111, 6.896], [1.568, 2.323, 8.945], [5.846, 6.144, 4.466], [3.204, 4.228, 4.496], [9.167, 8.846, 3.239], [7.393, 4.868, 2.304], [9.495, 0.807, 1.873], [0.375, 4.727, 8.91], [4.817, 8.907, 9.908], [7.898, 4.346, 8.952], [10.17, 3.789, 0.65], [0.732, 7.193, 9.563], [3.138, 6.997, 4.433], [6.256, 6.27, 10.431], [0.3, 3.285, 6.031], [1.074, 10.528, 3.035], [4.888, 4.238, 7.045]], "Ge": [[1.31, 2.929, 3.078], [8.286, 4.808, 5.636], [4.014, 0.674, 8.107], [3.366, 8.712, 1.807], [3.314, 6.64, 8.956], [9.784, 6.621, 1.519], [9.817, 10.59, 5.935], [2.12, 10.01, 5.739], [5.541, 3.208, 10.097], [5.198, 7.042, 6.964], [6.445, 8.132, 1.996], [8.091, 1.491, 10.277], [8.075, 7.296, 7.769], [7.213, 2.198, 3.77]], "O": [[4.559, 7.509, 5.419], [2.117, 8.415, 5.034], [8.555, 8.731, 8.558], [1.54, 3.037, 4.825], [4.199, 3.278, 5.714], [8.22, 2.203, 8.732], [10.398, 6.348, 8.335], [6.818, 4.392, 10.506], [7.279, 6.118, 8.862], [6.524, 6.264, 1.58], [6.325, 7.635, 3.707], [0.223, 8.889, 9.839], [0.577, 6.465, 0.592], [2.96, 7.294, 2.678], [8.495, 1.137, 3.293], [9.177, 2.278, 0.835], [7.423, 5.262, 4.091], [7.565, 2.911, 5.35], [4.644, 10.588, 9.541], [4.517, 5.955, 10.136], [10.046, 1.796, 6.273], [9.176, 9.233, 4.942], [3.063, 3.178, 2.943], [4.584, 7.925, 8.426], [8.161, 0.356, 6.53], [6.003, 5.459, 6.224], [7.682, 9.29, 2.437], [8.335, 4.003, 7.253], [5.206, 0.831, 6.841], [9.972, 4.505, 5.234], [2.537, 10.191, 2.211], [2.029, 7.912, 8.511], [4.417, 5.386, 3.84], [2.187, 5.621, 4.971], [0.883, 3.546, 7.67], [3.261, 2.218, 8.366], [6.639, 8.043, 6.963], [0.393, 9.677, 6.922], [2.768, 10.185, 7.436], [6.732, 3.254, 2.482], [1.071, 0.702, 9.145], [1.95, 5.626, 9.436], [3.286, 0.416, 4.913], [6.189, 8.134, 0.06], [8.769, 7.66, 0.558], [0.973, 3.41, 10.225], [0.746, 0.081, 4.755], [9.46, 4.406, 9.762], [9.847, 7.234, 3.146], [4.114, 3.123, 0.328], [5.793, 3.531, 8.363], [3.337, 8.398, 0.099], [0.587, 1.469, 2.431], [3.943, 5.723, 7.492], [6.398, 1.697, 0.018], [9.0, 5.016, 1.601], [5.728, 1.272, 4.096], [8.733, 10.615, 0.205], [0.583, 4.125, 2.104], [8.571, 6.514, 6.266], [5.02, 9.309, 2.07], [10.269, 9.886, 2.324]], "Sr": [[6.597, 9.652, 5.123], [0.259, 6.928, 5.803], [2.794, 5.084, 1.133], [4.495, 1.269, 1.839]]}}, "structure_relaxed_by_dft": {"cubic_cell_side_angstrom": 10.634, "positions_angstrom": {"Al": [[9.165, 9.009, 10.173], [4.527, 1.524, 5.383], [1.243, 9.731, 8.559], [8.327, 2.108, 6.896], [1.577, 2.369, 8.925], [5.873, 6.137, 4.455], [3.201, 4.213, 4.5], [9.112, 8.849, 3.224], [7.341, 4.831, 2.245], [9.481, 0.82, 1.875], [0.31, 4.738, 8.883], [4.789, 8.884, 9.883], [7.832, 4.289, 8.932], [10.135, 3.794, 0.648], [0.716, 7.216, 9.531], [3.191, 6.956, 4.446], [6.227, 6.257, 10.398], [0.29, 3.285, 6.01], [1.064, 10.509, 3.02], [4.926, 4.208, 7.021]], "Ge": [[1.306, 2.936, 3.078], [8.237, 4.786, 5.619], [4.004, 0.697, 8.109], [3.333, 8.663, 1.798], [3.289, 6.639, 8.879], [9.765, 6.606, 1.522], [9.799, 10.576, 5.919], [2.11, 9.982, 5.744], [5.498, 3.207, 10.098], [5.294, 7.005, 6.987], [6.432, 8.124, 1.985], [8.052, 1.491, 10.28], [8.245, 7.21, 7.826], [7.196, 2.179, 3.772]], "O": [[4.627, 7.473, 5.435], [2.169, 8.387, 5.03], [8.586, 8.731, 8.566], [1.551, 3.023, 4.828], [4.215, 3.262, 5.696], [8.177, 2.194, 8.726], [10.224, 6.412, 8.348], [6.785, 4.376, 10.541], [7.277, 6.076, 8.865], [6.47, 6.251, 1.57], [6.381, 7.626, 3.708], [0.252, 8.912, 9.856], [0.571, 6.452, 0.566], [2.943, 7.247, 2.685], [8.518, 1.155, 3.319], [9.144, 2.288, 0.847], [7.411, 5.228, 4.034], [7.516, 2.898, 5.361], [4.592, 10.575, 9.561], [4.485, 5.929, 10.075], [10.03, 1.793, 6.267], [9.157, 9.206, 4.932], [3.062, 3.202, 2.933], [4.566, 7.927, 8.387], [8.142, 0.356, 6.524], [6.069, 5.393, 6.196], [7.649, 9.321, 2.403], [8.36, 3.985, 7.247], [5.217, 0.844, 6.85], [9.931, 4.466, 5.178], [2.516, 10.153, 2.193], [1.997, 7.918, 8.45], [4.41, 5.403, 3.873], [2.185, 5.6, 4.976], [0.862, 3.569, 7.65], [3.277, 2.271, 8.34], [6.734, 7.981, 7.029], [0.411, 9.673, 6.91], [2.781, 10.175, 7.439], [6.697, 3.211, 2.463], [1.108, 0.739, 9.125], [1.877, 5.652, 9.325], [3.273, 0.423, 4.916], [6.168, 8.117, 0.042], [8.752, 7.66, 0.574], [0.962, 3.442, 10.204], [0.737, 0.069, 4.736], [9.405, 4.392, 9.739], [9.832, 7.241, 3.147], [4.056, 3.108, 0.329], [5.845, 3.552, 8.368], [3.303, 8.347, 0.082], [0.59, 1.472, 2.413], [3.996, 5.692, 7.459], [6.353, 1.684, 0.026], [8.968, 5.008, 1.589], [5.72, 1.234, 4.094], [8.721, 10.607, 0.227], [0.571, 4.13, 2.101], [8.578, 6.477, 6.23], [4.984, 9.263, 2.066], [10.237, 9.871, 2.318]], "Sr": [[6.565, 9.599, 5.203], [0.219, 6.918, 5.583], [2.761, 5.079, 1.095], [4.473, 1.24, 1.839]]}}, "run_times": ["melt and quench on the learned potential PET-MAD-S 1.6 (with VASP's single points, to correct its pressure), 6 runs (97 to 100 atoms): 6,715 to 7,736 s each on 4 vCPUs (AMD EPYC).", "r²SCAN+rVV10 relaxation in VASP, 6 runs (97 to 100 atoms): 459 to 1,568 s each on 16 vCPUs (AMD EPYC, Intel Xeon).", "r²SCAN response to a field in VASP, 4 runs (97 to 100 atoms): 1,707 to 2,462 s each on 16 vCPUs (AMD EPYC).", "r²SCAN+rVV10 force constants in VASP, 4 runs (97 to 100 atoms): 909 to 1,695 s each on 16 vCPUs (AMD EPYC, Intel Xeon).", "r²SCAN+rVV10 elastic constants in VASP, 6 runs (97 to 100 atoms): 1,311 to 2,015 s each on 16 vCPUs (AMD EPYC, Intel Xeon).", "HSE06 levels in VASP, 4 runs (97 to 100 atoms): 178 to 300 s each on 16 vCPUs (AMD EPYC, Intel Xeon).", "r²SCAN optical spectrum in VASP, 4 runs (97 to 100 atoms): 587 to 2,259 s each on 16 vCPUs (AMD EPYC)."]}